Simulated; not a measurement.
{"formula": "InTaSe2", "space_group": "P-6m2", "property": "band gap", "method": {"name": "HSE06, without phonons or spin–orbit coupling, but for the values that name the coupling", "program": "dft", "known_error": "In our tests HSE06 closed several narrow gaps, of up to 0.3 eV, and an optical one of 0.75 eV. A zero can also be false where the real crystal has a lower symmetry."}, "notes": ["The calculation keeps the crystal's symmetry, so it could miss a gap that needs orbitals or charges to order, or atoms to pair."], "values": {"band_gap_eV": 0.0, "band_gap_with_spin_orbit_eV": 0.0}, "structure": {"cell": {"a": 3.435, "c": 9.345}, "sites": [["In", "1a", 0, 0, 0], ["Ta", "1d", "1/3", "2/3", 0.5], ["Se", "2g", 0, 0, 0.3225]], "relaxed_in": "r²SCAN", "starting_structure": "a calculated one from the Materials Project"}, "ground_state": {"method": "r²SCAN", "program": "dft", "energy_above_hull_meV_per_atom": 0, "band_gap_eV": 0.0, "band_gap_with_spin_orbit_eV": 0.0, "magnetic_order": "none"}, "notes_on_the_results": {"notes": ["When HSE06 is made self-consistent with spin–orbit coupling, there is still no gap."]}, "run_times": {"this_property": ["HSE06 single point with band energies (4 atoms, 192 k-points, bands at 6 k-points): 33 s on 16 vCPUs (AMD EPYC).", "HSE06 single point (4 atoms, 192 k-points): 10 s on 16 vCPUs (AMD EPYC).", "r²SCAN+SOC single point with band energies (4 atoms, 400 k-points, with a search for the band edges): 13 s on 16 vCPUs (AMD EPYC).", "HSE06+SOC single point with band energies (4 atoms, 192 k-points, bands at 2 k-points): 2.4 min on 16 vCPUs (AMD EPYC).", "Together these used 53 vCPU-minutes."]}}